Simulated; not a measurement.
{"material": "amorphous Ge₃₈Se₆₂", "family": "infrared chalcogenide glasses", "design": {"base": "Ge", "second": "Se", "second_percent": 62, "third": null, "third_percent": 0, "fourth": null, "fourth_percent": 0}, "nominal_atomic_percent": {"Ge": 38.0, "Se": 62.0}, "method": "One cell of this glass, which learned potentials quenched from the melt and DFT then relaxed. One cell's values scatter about the glass's. The melts were cooled under a load, which was chosen to bring six trial glasses near their measured densities. So fast a quench leaves more disorder than a real glass has, and the composition may really crystallise or unmix. VASP then calculated the cells in r²SCAN+rVV10 at one k-point, without spin. A cell counts as relaxed if no force is over 0.15 eV/Å. A learned potential proposes how the ions follow a strain or a field, and directions in which it slides are pinned. That can leave one cell's modulus a fifth too high. The moduli are Voigt's averages, an upper bound. Neighbours are counted within 0.4 Å of the sum of their covalent radii but not across four-membered rings, and their means are over the atoms. The mean bond length averages each kind of bond's median. The formation energy is from the elements' crystals and molecules, whose runs had their own cutoff and k-meshes, with no correction. The electrons' responses are plain r²SCAN's. The spectrum is of independent electrons on a finer mesh, with the empty bands raised by HSE06's shift. Tauc's line is fitted where α is 100,000 to 400,000 per cm. The index is at 1550 nm, from that spectrum alone. The index leaves out the defects' absorption, below the Tauc gap or under 0.25 eV in r²SCAN. A nearly gapless cell's index can be a fifth from the others'.", "check_against_measurements": {"summary": "Against measurements on chalcogenide films and glasses, this method's mean error, and its root-mean-square error in a change, were: density 3% low and 4% (32 cases, and 1 with no value); Young's modulus 14% low and 20% (32 cases); index 7% high and 11% (18 cases); dielectric constant κ 4% high and 24% (8 cases, and 2 with no value); Tauc gap 22% low and 29% (27 cases). Over amorphous materials of all sorts, they were 1% high and 2% for 50 bond lengths, and 1% high and 13% for 53 coordination numbers. Between like materials the Tauc gap did no better than predicting no change. There were too few cases to judge dielectric constant κ. No formation energy or thermal conductivity was compared.", "properties": {"density": {"bar": "met", "least_change_taken_as_resolved": "10%"}, "Young's modulus": {"bar": "missed, with an error in a change of 20%, against a bar of 13% and 44% for predicting no change", "least_change_taken_as_resolved": "22%"}, "refractive index": {"bar": "missed, with an error in a change of 11%, against a bar of 3.5% and 22% for predicting no change", "least_change_taken_as_resolved": "13%"}, "mean bond length": {"bar": "missed, with an error in a change of 2.7% among films, against a bar of 2% and 22% for predicting no change", "least_change_taken_as_resolved": "4%"}, "mean coordination number": {"bar": "missed, with an error in a change of 13% (15% among films), against a bar of 10% and 69% for predicting no change", "least_change_taken_as_resolved": "17%"}}, "failed": {"Tauc gap, between like materials": "an error in a change of 29%, against a bar of 9% and 24% for predicting no change"}}, "atoms_in_the_cell": {"Ge": 38, "Se": 62}, "density_g_per_cm3": 4.396, "youngs_modulus_gpa": 23.392, "mean_coordination": 2.72, "mean_bond_length_angstrom": 2.397, "formation_energy_ev_per_atom": -0.193, "static_dielectric_constant": 11.063, "refractive_index": 2.715, "tauc_gap_ev": 1.243, "bulk_modulus_gpa": 16.366, "shear_modulus_gpa": 9.269, "electronic_dielectric_constant": 7.035, "hse06_gap_between_levels_at_gamma_ev": 1.307, "failures": [], "structure_from_the_learned_potential": {"cubic_cell_side_angstrom": 14.19, "positions_angstrom": {"Ge": [[5.659, 0.959, 8.289], [9.955, 3.012, 9.094], [2.128, 11.823, 9.508], [2.736, 6.044, 10.741], [13.746, 10.141, 3.485], [1.194, 6.055, 7.48], [1.413, 11.625, 5.885], [0.477, 14.0, 6.198], [2.607, 1.69, 4.066], [0.2, 9.678, 6.731], [3.614, 4.847, 5.128], [9.898, 9.771, 7.666], [7.777, 13.4, 5.858], [13.457, 10.705, 0.023], [7.674, 2.56, 9.944], [7.329, 10.651, 12.986], [1.93, 2.239, 10.019], [8.593, 9.147, 9.876], [9.972, 6.179, 9.143], [12.693, 5.693, 3.671], [8.244, 12.749, 3.453], [7.822, 9.371, 4.259], [0.955, 1.58, 13.668], [4.082, 7.253, 14.139], [5.27, 7.247, 2.736], [10.12, 5.038, 2.042], [6.282, 9.88, 7.113], [1.331, 4.876, 4.241], [12.663, 12.104, 8.688], [2.491, 4.213, 13.673], [11.32, 10.788, 12.062], [9.435, 4.09, 12.731], [4.77, 8.903, 11.01], [4.143, 0.761, 12.342], [6.591, 13.457, 0.132], [8.67, 1.868, 1.397], [11.283, 0.513, 6.789], [0.66, 13.198, 1.966]], "Se": [[0.084, 13.881, 8.585], [9.815, 0.097, 2.496], [1.961, 8.089, 6.622], [4.33, 7.204, 9.389], [6.165, 3.286, 8.271], [8.258, 8.229, 6.348], [3.284, 11.476, 7.304], [12.593, 9.074, 5.303], [5.58, 0.052, 6.085], [3.146, 4.655, 7.47], [13.946, 10.105, 9.035], [9.093, 1.211, 6.276], [13.777, 4.854, 5.986], [11.487, 12.02, 14.064], [11.512, 12.312, 6.637], [9.743, 6.025, 14.068], [11.729, 1.466, 8.959], [2.065, 7.058, 12.846], [9.905, 4.623, 7.356], [6.47, 1.571, 0.646], [3.113, 1.819, 0.392], [7.232, 3.861, 11.902], [1.904, 10.445, 3.863], [9.619, 10.794, 3.636], [0.969, 2.97, 2.935], [11.506, 7.834, 8.885], [4.654, 2.974, 4.135], [0.146, 3.643, 13.0], [6.53, 10.473, 10.45], [5.887, 7.615, 12.713], [10.874, 12.238, 10.225], [10.274, 2.147, 13.806], [2.727, 13.698, 3.117], [1.4, 11.706, 0.277], [2.917, 10.223, 11.41], [13.543, 0.685, 0.947], [12.932, 1.212, 5.238], [7.845, 6.848, 9.891], [4.761, 5.408, 1.295], [7.917, 11.778, 7.602], [7.564, 7.85, 2.436], [2.264, 1.365, 6.383], [1.619, 0.31, 11.761], [0.529, 6.012, 9.767], [10.956, 4.488, 10.845], [10.611, 6.833, 3.551], [4.65, 12.676, 13.273], [13.134, 8.942, 1.561], [7.281, 0.229, 9.887], [8.26, 3.785, 2.755], [13.345, 9.559, 12.14], [13.026, 12.39, 3.301], [3.829, 8.851, 1.684], [8.44, 12.888, 12.971], [0.563, 6.651, 2.907], [5.777, 10.408, 4.737], [12.119, 3.799, 2.331], [9.488, 9.234, 12.196], [4.932, 6.803, 5.045], [3.611, 3.846, 11.273], [6.329, 12.246, 2.166], [3.631, 0.406, 9.419]]}}, "structure_relaxed_by_dft": {"cubic_cell_side_angstrom": 14.247, "positions_angstrom": {"Ge": [[5.58, 0.78, 8.189], [9.887, 2.917, 9.095], [1.942, 11.713, 9.64], [2.755, 6.15, 10.855], [13.956, 10.175, 3.441], [1.27, 6.035, 7.659], [1.38, 11.678, 5.991], [0.414, 14.046, 6.297], [2.514, 1.785, 4.177], [0.214, 9.658, 6.696], [3.509, 4.934, 5.244], [10.007, 9.626, 7.777], [7.77, 13.344, 5.802], [13.61, 10.809, 0.009], [7.6, 2.366, 9.819], [7.343, 10.828, 13.014], [1.967, 2.297, 9.996], [8.634, 9.145, 9.978], [9.894, 6.099, 9.261], [12.646, 5.396, 3.288], [8.333, 12.702, 3.426], [7.923, 9.307, 4.314], [1.16, 1.745, 13.838], [4.03, 7.436, 0.073], [5.206, 7.377, 2.877], [10.137, 5.291, 1.64], [6.371, 9.884, 7.155], [1.171, 5.039, 4.469], [12.674, 12.089, 8.703], [2.923, 4.274, 13.675], [11.392, 10.846, 12.131], [9.138, 3.909, 12.747], [4.806, 9.002, 11.151], [4.242, 0.84, 12.268], [6.71, 13.631, 0.185], [8.928, 1.836, 1.524], [11.252, 0.417, 6.782], [0.702, 13.343, 1.966]], "Se": [[0.02, 13.888, 8.701], [9.98, 14.159, 2.484], [2.014, 8.122, 6.81], [4.322, 7.356, 9.508], [6.205, 3.067, 8.033], [8.304, 8.162, 6.431], [3.197, 11.49, 7.51], [12.728, 9.07, 5.188], [5.502, 14.042, 6.018], [3.314, 4.763, 7.634], [13.912, 10.047, 8.996], [9.054, 1.125, 6.25], [13.882, 5.004, 6.331], [11.588, 12.069, 14.145], [11.526, 12.269, 6.652], [8.668, 5.801, 14.047], [11.701, 1.413, 8.936], [2.075, 7.122, 12.976], [9.708, 4.601, 7.426], [6.64, 1.624, 0.988], [3.334, 1.965, 0.469], [7.017, 3.562, 11.78], [2.016, 10.567, 3.968], [9.707, 10.755, 3.698], [0.811, 3.045, 3.197], [11.47, 7.734, 8.935], [4.569, 3.031, 4.29], [0.521, 3.891, 13.232], [6.577, 10.508, 10.446], [5.876, 7.75, 12.893], [10.865, 12.193, 10.241], [10.2, 2.034, 13.729], [2.727, 13.868, 3.165], [1.469, 11.893, 0.247], [3.013, 10.444, 11.524], [13.711, 0.842, 0.967], [12.934, 1.163, 5.284], [7.804, 6.869, 10.024], [4.594, 5.549, 1.414], [8.044, 11.765, 7.553], [7.533, 7.789, 2.539], [2.204, 1.348, 6.485], [1.688, 0.459, 11.868], [0.566, 6.083, 9.929], [10.791, 4.367, 10.914], [10.662, 6.996, 3.158], [4.775, 12.866, 13.32], [13.491, 8.971, 1.484], [7.208, 0.035, 9.778], [9.068, 3.635, 3.028], [13.446, 9.677, 12.169], [13.145, 12.414, 3.234], [3.889, 9.079, 1.777], [8.502, 13.034, 12.983], [0.626, 6.652, 2.909], [5.895, 10.414, 4.758], [12.257, 4.692, 0.913], [9.515, 9.336, 12.308], [4.933, 6.833, 5.168], [3.709, 3.922, 11.156], [6.436, 12.222, 2.099], [3.6, 0.383, 9.478]]}}, "run_times": ["melt and quench on a learned NEP in LAMMPS, and an anneal on PET-MAD-S 1.6, 6 runs (100 atoms): 821 to 847 s each on 4 vCPUs (AMD EPYC).", "r²SCAN+rVV10 relaxation in VASP, 6 runs (100 atoms): 348 to 2,432 s each on 16 vCPUs (AMD EPYC, Intel Xeon).", "r²SCAN response to a field in VASP, 4 runs (100 atoms): 1,150 to 2,732 s each on 16 vCPUs (AMD EPYC, Intel Xeon).", "r²SCAN+rVV10 force constants in VASP, 4 runs (100 atoms): 336 to 607 s each on 16 vCPUs (AMD EPYC).", "r²SCAN+rVV10 elastic constants in VASP, 6 runs (100 atoms): 732 to 1,414 s each on 16 vCPUs (AMD EPYC, Intel Xeon).", "HSE06 levels in VASP, 4 runs (100 atoms): 154 to 227 s each on 16 vCPUs (AMD EPYC, Intel Xeon).", "r²SCAN optical spectrum in VASP, 4 runs (100 atoms): 423 to 670 s each on 16 vCPUs (AMD EPYC, Intel Xeon)."]}